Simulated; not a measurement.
{"formula": "TaRuGa", "space_group": "P-62m", "property": "Mössbauer parameters", "of": {"nucleus": "99Ru"}, "method": {"name": "r²SCAN", "program": "dft", "known_error": "In our tests its isomer shifts missed 11 measured ones by 0.06 mm/s on average, of a range of 1.9."}, "notes": ["The parameters are for atoms at rest. Velocities are for the γ ray of 89.4 keV. The coupling is eQVzz, for the excited level's tabulated quadrupole moment Q of +231 mb (Stone, IAEA, INDC(NDS)-0833, 2021). A site's number counts its element's sites in the structure's order.", "The isomer shift is against Ru metal, from the density at the nucleus by a straight line that is fitted to the measured shifts of 11 sites. Four of those are complex ions, which we calculated in salts of our own choice. We haven't compared this nucleus's calculated couplings with measured ones.", "Spin–orbit coupling is left out, which can move the gradients at and beside Ta. In our tests it moved some heavy elements' by next to nothing, and Bi's in Bi₂Se₃ by over half."], "structure": {"cell": {"a": 7.236, "c": 3.055}, "sites": [["Ta", "3f", 0.3766, 0, 0], ["Ru", "1a", 0, 0, 0], ["Ru", "2d", "1/3", "2/3", 0.5], ["Ga", "3g", 0.7141, 0, 0.5]], "relaxed_in": "r²SCAN", "starting_structure": "a calculated one from the Alexandria database"}, "values": {"sites": {"Ru1": {"isomer_shift_mm_per_s": -0.3, "quadrupole_coupling_mm_per_s": 1.01, "Vzz_1e21_V_per_m2": 13.0, "asymmetry": 0, "Vzz_axis": "along c"}, "Ru2": {"isomer_shift_mm_per_s": -0.01, "quadrupole_coupling_mm_per_s": 0.61, "Vzz_1e21_V_per_m2": 7.9, "asymmetry": 0, "Vzz_axis": "along c"}}, "mean_isomer_shift_mm_per_s": -0.11}, "ground_state": {"method": "r²SCAN", "program": "dft", "energy_above_hull_meV_per_atom": 119, "magnetic_order": "none"}, "notes_on_the_results": {"notes": ["By Löwdin's projections, Ru1's d orbitals hold 7.41 electrons, and dxy + dx²−y² − (dxz + dyz)/2 − dz² is +0.08, with z along the axis of Vzz; Ru2's d orbitals hold 7.34 electrons, and dxy + dx²−y² − (dxz + dyz)/2 − dz² is +0.10, with z along the axis of Vzz. These counts move charge from anions to cations, so they compare only between sites with like neighbours, and to about 0.03 electron. A positive imbalance makes Vzz more positive, but uneven p orbitals, which aren't counted, often outweigh it."]}, "run_times": {"this_property": ["r²SCAN single point with electric field gradients (9 atoms, 3,888 k-points): 18 s on 16 vCPUs (Intel Xeon).", "r²SCAN single point with electric field gradients (9 atoms, 1,701 k-points): 40 s on 4 vCPUs (Intel Xeon).", "r²SCAN single point (9 atoms, 784 k-points): 24 s on 4 vCPUs (Intel Xeon).", "Together these used 9.1 vCPU-minutes."]}}